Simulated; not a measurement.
{"property": "core-level binding energies and their shifts (XPS)", "surface": "amorphous SiO₂ with 4.1 OH per nm²", "species": "What this step leaves on the surface.", "step": "Later ligand exchange, on amorphous SiO₂ with 4.1 OH per nm²: first BCl₃ binds at O–H and loses Cl as HCl; then the grafted group loses Cl as HCl to another O–H; and in this step the grafted group loses Cl as HCl to another O–H", "equation": "O–H* + (O)₂BCl* → (O)₃B* + HCl", "notation": "A star marks what is bound to the surface. The atoms before a grafted atom count the surface's hydrogens that its ligands have taken, and it may be bonded to more.", "molecules": ["BCl₃, boron trichloride", "HCl, hydrogen chloride"], "series": ["Core levels after a step on several surfaces: first BCl₃ binds at X–H and loses Cl as HCl; then the grafted group loses Cl as HCl to another X–H; and in this step the grafted group loses Cl as HCl to another X–H, changing the surface", "Core levels after a step on amorphous SiO₂ with 4.1 OH per nm²: first MCl₃ binds at O–H and loses Cl as HCl; then the grafted group loses Cl as HCl to another O–H; and in this step the grafted group loses Cl as HCl to another O–H, changing the central atom M", "Core levels after a step on amorphous SiO₂ with 4.1 OH per nm²: BCl₃ loses one Cl after another, the first as it arrives from the gas, changing the number of ligands already lost"], "slab": "The slab was cut from a glass that the learned potential PET-MAD-S 1.6 quenched from the melt, and that r²SCAN+rVV10 relaxed to zero stress. Its lower part is held, and the cut bonds there are capped with H or OH. That potential chose which silanols to condense, and annealed the top, and r²SCAN+rVV10 then chose among several forms. Here its cell has 60 O, 29 Si, 9 H and B in all, on 1.45 nm², which makes 0.69 of the added species per nm². This is one patch of 1.5 nm² of one glass, whose sites differ from each other and from other patches'. It has strained small rings, and hollows about 5 Å deep. The clean face is metastable, as a rearranged form of a slab of 101 atoms lies about 1.6 eV lower in r²SCAN+rVV10.", "definition": "A binding energy is the energy that takes one electron out of that atom's core shell, with the other electrons relaxed and the nuclei held, as in the main line of an X-ray photoelectron spectrum (XPS). It counts from the clean face's vacuum level, with the substrate's own lines held where they are on the clean face, as spectra are aligned in practice. A measured spectrum counts from the sample's Fermi level, and so lies several eV lower, so it's the distances between the lines here, the substrate's included, that compare with one. A shift is this line less the other, so that a positive one is a higher binding energy. Its initial-state part is the change in the depth of the shell's Kohn–Sham level without a hole, and its final-state part is the rest, which is negative where the hole is better screened. Satellites, multiplets and vibrations are left out.", "method": "Plane-wave PAW DFT in VASP 6.6.1, in r²SCAN, HSE06 and PBEsol, all on that one structure, with a cutoff of 450 eV, real-space projectors, Gaussian smearing of 0.05 eV, the Γ point, and the Coulomb kernel cut off across the vacuum. The PAW files are O, Si_GW, H and B. Each energy is the difference of two self-consistent total energies, with and without the hole (ΔSCF). The hole is spherical and has no spin, and the rest of the core is frozen. The runs have no spin. The electron leaves the slab. Our own classical correction turns the thin slab, with a hole in every cell, into a thick solid with one hole. It treats the hole as a charge in a layered dielectric (after Komsa and Pasquarello, Phys. Rev. Lett. 110, 095505, 2013), whose permittivity is the slab's own answer to a field in r²SCAN. With a hole the bands' fillings are held, with few or no empty bands, so VASP's warnings of too few bands and of their order are expected. The energy is minimised until a step gains under 3 meV, or for at most 16 steps (twice, if those still gain over 30), in PBEsol from the ground state's orbitals, and then in each other functional from the last one's. That aims at the state which grows out of the ground state, though where the hole pulls an empty level down, electrons can drift into it. Charges are Bader's, from critic2, and count the hole's own. They're only a rough guide to a shift, since a hole makes its atom's basin swell, and the border between two atoms of one element moves easily. So a species' gain of Bader electrons overstates what the hole draws from the slab, most of all where its atom is bonded to the surface. A bond here is a distance within about 0.4 Å of the sum of two covalent radii.", "scale": "The calculation gives only differences, so each functional is made to match one measured line of each element, which no shift depends on: B 1s at 199.98 eV in BCl3 gas (as given by Beach, 1985); O 1s at 539.9 eV in H2O gas (as given by Ozaki et al., 2016); Si 2p3/2 at 107.1 eV in SiH4 gas (our estimate from the 107.3 eV that Ozaki et al., 2016 give for Si 2p, which we take for the doublet's centre).", "known_errors": "Our lab check was on OH, water and small molecules on oxides, half of them on TiO₂. r²SCAN missed 14 measured shifts between two lines of one element in one sample by 0.30 eV on average, or 11% of their mean size (HSE06 by 0.31 eV and PBEsol by 0.29 eV), and by 1.1 at most, and had the right sign in 14 of the 14 of 0.2 eV or more. It missed 4 distances between lines of unlike elements by 0.34 eV on average, or 0.16% (HSE06 by 0.26 eV and PBEsol by 0.53 eV), and by 0.5 at most. That met our own marks. It had no case like this one, with such a species on this sort of substrate, so these values' errors may be larger. On the molecules by which we chose the PAW files, r²SCAN's shifts differed on average from those of all-electron PySCF, whose whole core relaxes, by 0.10 eV for B (3%; 5 molecules; 0.12 eV in the final-state part alone), 0.03 eV for O (2%; 8 molecules; 0.05 eV in the final-state part alone) and 0.18 eV for Si (7%; 6 molecules; 0.11 eV in the final-state part alone). In tests on a few insulators and semiconductors, a line moved by 0.03 eV on average and 0.16 at most with the holes twice as far apart, at the same coverage (21 holes, in PBEsol); by 0.03 eV on average and 0.10 at most with a thicker slab (9 holes, in PBEsol); by 0.01 eV on average and 0.08 at most with a finer k-mesh (15 holes, in PBEsol); by 0.03 eV on average and 0.13 at most with a cutoff of 600 eV and exact projectors (9 holes, in r²SCAN). Between our thin slabs of one compound, the distance of the substrate's own lines from each other varies by up to about 0.4 eV (0.7 in SrTiO₃). No shift of a surface species from a free molecule was checked against measurements, and such a one also has the error of the face's vacuum level. The lines are for this coverage, and include the field of the species in the other cells. In three PBEsol tests outside metals, a quarter of the coverage moved a line by 0.14 to 0.37 eV, or 14 to 27% of the species' change to the vacuum level. A line also depends on its structure: bonds 0.02 Å shorter moved one molecule's Hf 4f by 0.22 eV.", "substrate": {"about": "Its own lines are of a hole on one atom near the clean slab's middle, which is only 5 Å under its outermost atoms, moved by their initial-state shifts to the mean of that element's atoms there.", "binding_energy_eV": {"Si 2p3/2": {"r²SCAN": 108.86, "HSE06": 108.91, "PBEsol": 108.59}, "O 1s": {"r²SCAN": 538.2, "HSE06": 538.17, "PBEsol": 538.16}}, "standard_deviation_of_those_atoms'_levels_in_r²SCAN_eV": {"Si": 0.18, "O": 0.16}, "electronic_permittivity_in_the_slab's_middle_in_r²SCAN": 2.3, "change_of_the_vacuum_level_from_the_clean_face's_in_r²SCAN_eV": -0.05}, "lines": [{"line": "B 1s", "atom": "B1", "which_is": "B, bonded to 3 O of the surface", "atoms_like_it_with_itself": 1, "bond_lengths_ang": {"surface O": [1.35, 1.39, 1.41]}, "height_over_the_clean_face's_outermost_heavy_atom_ang": -0.6, "binding_energy_eV": {"r²SCAN": 199.06, "HSE06": 198.99, "PBEsol": 198.99}, "shifts": [{"from": "free BCl3's B bonded to 3 Cl", "eV": {"r²SCAN": -0.92, "HSE06": -0.99, "PBEsol": -0.99}, "initial-state_part_in_r²SCAN_eV": -1.14, "final-state_part_in_r²SCAN_eV": 0.22}], "in_r²SCAN": {"bader_charge_without_and_with_the_hole_e": [2.35, 2.02], "species'_gain_of_bader_electrons_with_the_hole": 1.33, "correction_for_the_hole's_images_already_included_eV": 2.25}}, {"line": "O 1s", "atom": "O2", "which_is": "surface O bonded to Si, and to B of the species", "atoms_like_it_with_itself": 3, "bond_lengths_ang": {"Si": [1.66], "species B": [1.39]}, "height_over_the_clean_face's_outermost_heavy_atom_ang": -0.5, "binding_energy_eV": {"r²SCAN": 538.22, "HSE06": 538.25, "PBEsol": 538.24}, "shifts": [{"from": "the substrate's own line", "eV": {"r²SCAN": 0.02, "HSE06": 0.08, "PBEsol": 0.07}, "initial-state_part_in_r²SCAN_eV": -0.29, "final-state_part_in_r²SCAN_eV": 0.31}], "in_r²SCAN": {"bader_charge_without_and_with_the_hole_e": [-1.57, -0.86], "range_of_the_like_atoms'_initial-state_shifts_from_this_one_eV": [-0.07, 0.34], "correction_for_the_hole's_images_already_included_eV": 2.26}}], "agreement_of_the_functionals": {"shifts_whose_sign_they_agree_on": 1, "shifts_whose_sign_they_disagree_on": 0, "other_shifts_within_0.1_eV_of_zero_in_one_or_more": 1, "their_mean_span": "0.07 eV, or 14% of the shifts' mean size"}, "clean_face's_top_atoms'_binding_energies_in_r²SCAN_eV": ["O bonded to H and Si, 0.0 Å deep: 537.80", "O bonded to H and Si, 0.4 Å deep: 538.92", "O bonded to 2 Si, 2.8 Å deep: 538.15"], "structure": {"about": "In Å, with z along the outward normal. The atoms with lines are numbered, and the rest of the species and the slab's nearest atoms follow.", "cell_ang": [[12.048, 0.0, 0.0], [-0.184, 12.041, 0.0], [0.0, 0.0, 21.0]], "atoms": ["B1 0.00 0.00 0.00", "O2 -0.49 1.30 0.09", "O -0.56 -1.16 0.40", "O 1.14 0.05 -0.83", "Si 0.67 1.62 -1.06", "Si -0.55 -2.28 -0.78", "O 0.06 1.88 -2.52", "O -0.90 -1.44 -2.15", "O 1.81 2.68 -0.68", "O 0.82 -3.15 -0.81"]}, "run_times": ["the ground state of a slab in VASP, in PBEsol and then r²SCAN and then HSE06, with its answer to a field (99 atoms): 736 s on 16 vCPUs (Intel Xeon).", "a core hole of a slab in VASP, in PBEsol and then r²SCAN and then HSE06, 2 runs (99 atoms): 496 to 578 s each on 16 vCPUs (AMD EPYC)."]}